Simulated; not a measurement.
{"material": "amorphous GeSiO₄ on GaN", "family": "amorphous insulators on GaN and silicon carbide", "design": {"channel": "GaN", "host": "Ge", "guest": "Si", "share": 0.5, "nitrogen": 0}, "what": "one cell of amorphous GeSiO₄", "formula": "Ge19O76Si19", "method": "Quenched from the melt with the learned potential PET-MAD, which also gave the vibrations, and relaxed with its cell in r²SCAN (our DFT code). The gap with vibrations is from one snapshot, so its difference from the gap at rest is noisy. A gap is at Γ. It passes over one filled level for every 20 anions, and up to as many empty ones that are spread over fewer than ten atoms. The optical permittivity is from r²SCAN in VASP.", "check_against_measurements": {"summary": "Barriers for holes were compared with 18 photoemission values from three groups, mostly of simple oxides on GaN. A change of insulator within one group's values was 0.63 eV off, against 1.03 eV for predicting no change, but among the metal oxides alone it was hardly better than predicting no change. Barriers for electrons failed the same check (1.6 eV off, no better than no change), and oxynitrides, the interface's own dipole and the other properties are unchecked.", "properties": {"barrier for holes": {"bar": "missed, with an error in a change of 0.63 eV, where 0.5 was allowed and predicting no change gives 1.03", "least_change_taken_as_resolved": "0.65 eV"}}, "failed": {"barrier for electrons": "an error in a change of 1.63 eV, against a bar of 0.50 and 1.60 for predicting no change"}}, "known_limit": "Against 12 measured cases on GaN and SiC, ten of this method's conduction edges were within about 0.8 eV, as often high as low. MgO's was about 3 eV too low, and that of an oxide of Al and Ti 1.5 eV too high. So a change in the barrier for electrons between insulators was no better than predicting none.", "caveats": ["By our own rule, a cell is partly crystallised if its cations' strongest Bragg peak is over half a perfect crystal's. Glassy ones have 0.15 to 0.4 of it, and some lie between.", "The hybrid's gaps of these glasses can miss those of real films by about 2 eV either way. Silica's is 9.9 eV against a measured 8.9 (Afanas'ev and Stesmans, 2000), and MgO's barriers on GaN are 2.3 eV for holes and 0.1 for electrons, against a measured 1.2 and 2.8 (Supardan and colleagues, 2019)."], "quench_ps": 13.8, "partly_crystallised": false, "density_g_cm3": 3.048, "optical_permittivity_zz": 2.398, "gap_ev": {"r2scan": 4.102, "hse06": 5.345, "dielectric_dependent_pbe0": 7.94, "dielectric_dependent_pbe0_with_vibrations": 7.776}, "cations": {"Ge": {"anions_around": 4.0, "median_bond_angstrom": 1.749}, "Si": {"anions_around": 4.0, "median_bond_angstrom": 1.624}}, "largest_force_left_ev_angstrom": 0.022, "structure_from_learned_potential": {"lattice_angstrom": [[11.974, 0.0, 0.0], [0.0, 11.974, 0.0], [0.0, 0.0, 11.974]], "sites_fractional": [["O", 0.6715, 0.3275, 0.9048], ["Ge", 0.1621, 0.2512, 0.8871], ["O", 0.7313, 0.0951, 0.1644], ["O", 0.2876, 0.2459, 0.4178], ["Ge", 0.7216, 0.1866, 0.8871], ["O", 0.8347, 0.1772, 0.9798], ["O", 0.0377, 0.2338, 0.8034], ["O", 0.7322, 0.8462, 0.1882], ["Si", 0.1939, 0.5888, 0.2759], ["O", 0.0743, 0.6406, 0.2438], ["O", 0.1282, 0.2504, 0.0248], ["Ge", 0.382, 0.3579, 0.4358], ["O", 0.1736, 0.9791, 0.6165], ["Si", 0.3914, 0.7273, 0.221], ["O", 0.7958, 0.0583, 0.5252], ["O", 0.6753, 0.8575, 0.4062], ["Ge", 0.3028, 0.9662, 0.235], ["Si", 0.2976, 0.2231, 0.7424], ["O", 0.5174, 0.9742, 0.7159], ["Si", 0.8107, 0.8228, 0.0805], ["O", 0.3687, 0.0491, 0.5338], ["O", 0.2279, 0.0516, 0.1416], ["O", 0.1758, 0.5158, 0.3879], ["O", 0.8694, 0.7255, 0.8258], ["O", 0.9279, 0.4427, 0.4193], ["Si", 0.3599, 0.8223, 0.8714], ["O", 0.4101, 0.4057, 0.0875], ["O", 0.1265, 0.7937, 0.7256], ["Si", 0.1147, 0.6686, 0.6811], ["O", 0.4236, 0.2003, 0.6997], ["O", 0.4197, 0.4174, 0.3088], ["Si", 0.5573, 0.7873, 0.4119], ["O", 0.1991, 0.6382, 0.5782], ["O", 0.3843, 0.6997, 0.8091], ["O", 0.7765, 0.3027, 0.2016], ["O", 0.7423, 0.6843, 0.6507], ["O", 0.5838, 0.0939, 0.5373], ["Ge", 0.8514, 0.0747, 0.082], ["Si", 0.2063, 0.5165, 0.5195], ["O", 0.8807, 0.9844, 0.3041], ["O", 0.141, 0.2599, 0.2354], ["Si", 0.3366, 0.5202, 0.0885], ["Si", 0.9039, 0.9955, 0.5756], ["O", 0.2579, 0.7702, 0.9505], ["Ge", 0.9926, 0.7571, 0.2432], ["Ge", 0.5776, 0.9402, 0.8435], ["O", 0.5624, 0.2436, 0.2032], ["O", 0.4077, 0.6323, 0.1241], ["O", 0.7373, 0.7324, 0.0132], ["O", 0.8, 0.4662, 0.0294], ["O", 0.8667, 0.4065, 0.8359], ["Ge", 0.5036, 0.3773, 0.1953], ["O", 0.8218, 0.5284, 0.2522], ["O", 0.2901, 0.681, 0.3001], ["Si", 0.6901, 0.2029, 0.2354], ["Ge", 0.1202, 0.1537, 0.1361], ["O", 0.1538, 0.5949, 0.7899], ["O", 0.5054, 0.7425, 0.2941], ["O", 0.0979, 0.0033, 0.8042], ["Ge", 0.1512, 0.2136, 0.3727], ["Ge", 0.2641, 0.6391, 0.8757], ["O", 0.1104, 0.4449, 0.5826], ["Ge", 0.7897, 0.8667, 0.3188], ["Si", 0.0118, 0.9742, 0.3522], ["O", 0.7812, 0.602, 0.4595], ["O", 0.0995, 0.0772, 0.3441], ["O", 0.3271, 0.4559, 0.5295], ["O", 0.8712, 0.8877, 0.6513], ["O", 0.5791, 0.6833, 0.4966], ["O", 0.6334, 0.0689, 0.8961], ["O", 0.2544, 0.3401, 0.8059], ["O", 0.0711, 0.8762, 0.2779], ["Si", 0.6369, 0.3768, 0.5115], ["Ge", 0.7505, 0.4409, 0.1611], ["O", 0.6596, 0.8215, 0.8173], ["O", 0.8342, 0.9431, 0.0205], ["O", 0.3517, 0.8462, 0.1663], ["O", 0.986, 0.9448, 0.4811], ["O", 0.7965, 0.1898, 0.7615], ["Si", 0.8104, 0.4961, 0.3828], ["O", 0.6094, 0.4741, 0.1709], ["Ge", 0.9997, 0.3737, 0.5234], ["Ge", 0.9057, 0.2881, 0.7599], ["O", 0.2597, 0.1438, 0.8495], ["Ge", 0.732, 0.7029, 0.8719], ["O", 0.3043, 0.9091, 0.7842], ["Ge", 0.8739, 0.7448, 0.6817], ["O", 0.6959, 0.1684, 0.3649], ["O", 0.2884, 0.5277, 0.9629], ["O", 0.701, 0.4134, 0.396], ["O", 0.5118, 0.3266, 0.4939], ["Si", 0.7544, 0.4404, 0.9045], ["O", 0.8858, 0.7575, 0.3441], ["O", 0.048, 0.2505, 0.4652], ["Si", 0.6991, 0.1477, 0.4979], ["O", 0.6401, 0.4901, 0.588], ["O", 0.4671, 0.8714, 0.4654], ["O", 0.9071, 0.3423, 0.6269], ["O", 0.9886, 0.0896, 0.1327], ["Si", 0.3836, 0.9704, 0.4258], ["O", 0.2014, 0.1991, 0.6475], ["O", 0.9668, 0.0996, 0.6366], ["Ge", 0.1037, 0.0942, 0.6835], ["O", 0.2651, 0.9227, 0.3744], ["O", 0.4202, 0.031, 0.3055], ["Ge", 0.4739, 0.0803, 0.6282], ["O", 0.4675, 0.8855, 0.9257], ["O", 0.9855, 0.6604, 0.6369], ["O", 0.6971, 0.5579, 0.8595], ["Si", 0.179, 0.9154, 0.7361], ["O", 0.9316, 0.7695, 0.1124], ["O", 0.2319, 0.51, 0.1737], ["Si", 0.6828, 0.6154, 0.5508], ["O", 0.7066, 0.2702, 0.5577]]}, "structure_after_r2scan": {"lattice_angstrom": [[11.661, -0.119, -0.129], [-0.119, 11.555, -0.017], [-0.129, -0.017, 12.654]], "sites_fractional": [["O", 0.6692, 0.3304, 0.9014], ["Ge", 0.1778, 0.2526, 0.8918], ["O", 0.728, 0.0922, 0.1654], ["O", 0.274, 0.2562, 0.4095], ["Ge", 0.7238, 0.1892, 0.8856], ["O", 0.829, 0.1875, 0.9861], ["O", 0.0469, 0.2399, 0.817], ["O", 0.7244, 0.8412, 0.1811], ["Si", 0.186, 0.5868, 0.2837], ["O", 0.0627, 0.6294, 0.2436], ["O", 0.1521, 0.2574, 0.0247], ["Ge", 0.383, 0.3616, 0.4293], ["O", 0.1848, 0.962, 0.6197], ["Si", 0.3842, 0.7334, 0.2243], ["O", 0.8062, 0.0509, 0.5137], ["O", 0.6711, 0.8631, 0.3952], ["Ge", 0.3045, 0.9815, 0.2429], ["Si", 0.3114, 0.2273, 0.7505], ["O", 0.5133, 0.9757, 0.7123], ["Si", 0.8047, 0.8239, 0.0792], ["O", 0.3699, 0.0652, 0.5311], ["O", 0.235, 0.0716, 0.1525], ["O", 0.1702, 0.5249, 0.397], ["O", 0.8708, 0.7296, 0.8167], ["O", 0.9185, 0.4549, 0.4403], ["Si", 0.3612, 0.8035, 0.8735], ["O", 0.4022, 0.4021, 0.1013], ["O", 0.1126, 0.7795, 0.7324], ["Si", 0.1136, 0.6493, 0.6883], ["O", 0.4372, 0.207, 0.7023], ["O", 0.4297, 0.4274, 0.3136], ["Si", 0.55, 0.7915, 0.4104], ["O", 0.2028, 0.6353, 0.5911], ["O", 0.388, 0.6697, 0.8315], ["O", 0.7813, 0.3015, 0.2076], ["O", 0.7406, 0.6794, 0.6414], ["O", 0.5937, 0.0853, 0.5415], ["Ge", 0.8473, 0.0835, 0.0832], ["Si", 0.2117, 0.5188, 0.5201], ["O", 0.8774, 0.9869, 0.3017], ["O", 0.1231, 0.2802, 0.2335], ["Si", 0.3222, 0.5156, 0.1029], ["Si", 0.9169, 0.9881, 0.5624], ["O", 0.2514, 0.7605, 0.9459], ["Ge", 0.9862, 0.753, 0.2375], ["Ge", 0.5727, 0.9404, 0.8348], ["O", 0.5599, 0.2429, 0.2101], ["O", 0.3941, 0.6363, 0.1307], ["O", 0.7325, 0.7385, 0.0021], ["O", 0.7999, 0.4667, 0.0347], ["O", 0.8746, 0.4144, 0.8489], ["Ge", 0.5039, 0.3815, 0.2021], ["O", 0.8295, 0.5276, 0.2574], ["O", 0.2802, 0.6897, 0.2993], ["Si", 0.6896, 0.1989, 0.2395], ["Ge", 0.1224, 0.1708, 0.1362], ["O", 0.1532, 0.5733, 0.7917], ["O", 0.5002, 0.7421, 0.2976], ["O", 0.1084, 0.999, 0.7949], ["Ge", 0.1328, 0.2288, 0.3633], ["Ge", 0.2565, 0.6177, 0.8869], ["O", 0.1223, 0.432, 0.5773], ["Ge", 0.7814, 0.8657, 0.307], ["Si", 0.0114, 0.9735, 0.3458], ["O", 0.7662, 0.614, 0.4466], ["O", 0.094, 0.0856, 0.3326], ["O", 0.3395, 0.4665, 0.5194], ["O", 0.8874, 0.8768, 0.635], ["O", 0.568, 0.6894, 0.4965], ["O", 0.6295, 0.0699, 0.8914], ["O", 0.2712, 0.3466, 0.8133], ["O", 0.0697, 0.8757, 0.2717], ["Si", 0.6376, 0.371, 0.4987], ["Ge", 0.7566, 0.4424, 0.1624], ["O", 0.6574, 0.8212, 0.8064], ["O", 0.8317, 0.9477, 0.024], ["O", 0.3508, 0.859, 0.175], ["O", 0.9973, 0.9422, 0.4692], ["O", 0.8055, 0.191, 0.7709], ["Si", 0.8056, 0.5025, 0.3813], ["O", 0.6129, 0.4792, 0.1698], ["Ge", 0.9934, 0.3726, 0.5311], ["Ge", 0.9161, 0.2976, 0.7716], ["O", 0.2757, 0.1433, 0.8514], ["Ge", 0.7336, 0.7089, 0.8684], ["O", 0.3106, 0.8814, 0.7784], ["Ge", 0.8765, 0.7343, 0.679], ["O", 0.6941, 0.1567, 0.3613], ["O", 0.2594, 0.5171, 0.987], ["O", 0.6937, 0.4128, 0.3871], ["O", 0.5105, 0.3107, 0.485], ["Si", 0.7578, 0.4439, 0.9121], ["O", 0.8789, 0.7544, 0.332], ["O", 0.0284, 0.2525, 0.4556], ["Si", 0.7056, 0.1396, 0.4883], ["O", 0.6369, 0.4859, 0.5726], ["O", 0.4613, 0.8787, 0.4616], ["O", 0.917, 0.3483, 0.6432], ["O", 0.9899, 0.0985, 0.1271], ["Si", 0.3816, 0.9854, 0.4269], ["O", 0.2125, 0.2008, 0.6578], ["O", 0.9803, 0.0955, 0.6264], ["Ge", 0.118, 0.0847, 0.6773], ["O", 0.26, 0.9378, 0.3728], ["O", 0.4245, 0.0478, 0.3151], ["Ge", 0.4792, 0.0861, 0.6254], ["O", 0.4701, 0.8787, 0.9199], ["O", 0.9811, 0.633, 0.6441], ["O", 0.6981, 0.5597, 0.8636], ["Si", 0.1824, 0.8994, 0.7352], ["O", 0.9259, 0.7648, 0.1117], ["O", 0.2269, 0.4998, 0.193], ["Si", 0.6761, 0.6182, 0.5417], ["O", 0.7202, 0.2688, 0.5405]]}, "run_times": ["r²SCAN and HSE06 on the channel's crystal in our DFT code (4 atoms): 11 s on 16 vCPUs (Intel Xeon).", "melt, quench and vibrations of the glass with PET-MAD, 6 runs (114 atoms): 1,034 to 2,218 s each on 4 vCPUs (AMD EPYC, Intel Xeon).", "r²SCAN relaxation of the glass in our DFT code, 6 runs (114 atoms): 96 to 491 s each on 16 vCPUs (AMD EPYC).", "levels of the glass in our DFT code, once with HSE06 and twice with dielectric-dependent PBE0, 6 runs (114 atoms): 272 to 315 s each on 16 vCPUs (AMD EPYC).", "melt and quench of the insulator on the channel with PET-MAD, 10 runs (297 atoms): 631 to 1,706 s each on 16 vCPUs (AMD EPYC, Intel Xeon).", "r²SCAN relaxation of the stack in our DFT code, 10 runs (387 atoms): 325 to 728 s each on 16 vCPUs (AMD EPYC, Intel Xeon)."]}